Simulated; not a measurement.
{"formula": "CdV2O2F8", "space_group": "P-1", "property": "refractive index and optical absorption", "method": {"name": "r²SCAN+rVV10 by independent particles, moved to HSE06's gap, without excitons, local fields, phonons or spin–orbit coupling", "program": "dft", "known_error": "In our tests on 54 crystals with direct gaps over 1.2 eV, it missed the refractive index measured below the gap by 3% on average, while Abbe numbers were about a quarter too high, and absorption near the edge was often only half the measured."}, "notes": ["Local fields would lower the index and the absorption most for light polarised perpendicular to its layers. In our tests on four layered semiconductors, that index less the one within the layers was 0.2 to 0.6 too high, so a large birefringence may be half the real one, and a small one many times too small or of the wrong sign.", "The onsets share the error of HSE06's gap. In our tests on 35 oxides of early transition metals to which it gave over 4 eV, HSE06's gap was always wider than the measured one, mostly an edge of absorption, by 1.0 eV on average.", "Coordinates of k are in the reciprocal axes of the conventional cell.", "The remaining notes are on the crystal's structure and ground state.", "In our tests on thirteen oxides of pentavalent V, the gap in r²SCAN was from 13% narrower than the measured one to 30% wider, and more often wider."], "caution": "The crystal's structure or ground state is in some doubt; see the notes after the results.", "values": {"refractive_index_at_long_wavelengths": 1.74, "electronic_permittivity": 3.01, "refractive_index_at_589_nm": 1.77, "refractive_index_at_589_nm_by_polarisation": {"at 37° from b": 1.68, "at 31° from a": 1.71, "at 12° from c": 1.9}, "birefringence_at_long_wavelengths": 0.204, "birefringence_at_589_nm": 0.216, "abbe_number": 36, "onset_of_direct_absorption_at_1_per_μm_eV": 5.29, "onset_above_band_gap_eV": 0.04, "onset_of_direct_absorption_at_10_per_μm_eV": 5.9, "direct_absorption_at_589_nm_per_μm": 0, "efficiency_of_an_ideal_solar_cell_0.5_μm_thick_by_direct_absorption_percent": 0.0}, "structure": {"cell": {"a": 5.143, "b": 4.84, "c": 7.086, "alpha": 74.17, "beta": 73.78, "gamma": 87.96}, "sites": [["Cd", "1a", 0, 0, 0], ["V", "2i", 0.3457, 0.3504, 0.2512], ["O", "2i", 0.2833, 0.3735, 0.4731], ["F", "2i", 0.0728, 0.5539, 0.1644], ["F", "2i", 0.1528, 0.0329, 0.2719], ["F", "2i", 0.3526, 0.8575, 0.7725], ["F", "2i", 0.4328, 0.3282, 0.9059]], "relaxed_in": "r²SCAN+rVV10", "starting_structure": "a guess, made by putting other elements into another crystal's structure, and relaxing or resizing it with learned potentials"}, "ground_state": {"method": "r²SCAN+rVV10", "program": "dft", "energy_above_hull_meV_per_atom": 0, "magnetic_order": "none"}, "notes_on_the_results": {"notes": ["Every transition is moved up by 1.62 eV, which makes the least direct gap 5.26 eV, as in HSE06. That is also its band gap.", "The transition across r²SCAN+rVV10's least direct gap, at the zone-boundary point k = (0, 0.5, 0), is weak: its Kane energy 2|p|²/m is 0.03 eV, as a mean over polarisations. That is summed over the 2 transitions within about 0.03 eV of the lowest. The first transition at that point whose mean Kane energy is 1 eV or more lies 1.42 eV higher.", "Some polarisation reaches 1 per μm at 5.27 eV, and at 5.39 eV all of them do, a spread of 0.11 eV. The first polarisation lies at 5° from a and the last at 27° from c, 84° apart.", "Up to 12 eV, the mean ε₂, smoothed by 0.1 eV, has peaks of 5.3 at 7.0 eV and 5.2 at 9.8 eV.", "The remaining notes are on the crystal's structure and ground state.", "The crystal's relaxation moved far from the starting structure."]}, "run_times": {"this_property": ["HSE06 single point with band energies (13 atoms, 40 k-points, bands at 6 k-points): 11 s on 16 vCPUs (AMD EPYC).", "r²SCAN+rVV10 single point with independent-particle optics (13 atoms, 120 k-points, 60-point k-mesh for the optics, 104 bands, k·p interpolation between the k-points): 10 s on 16 vCPUs (AMD EPYC).", "r²SCAN+rVV10 single point with independent-particle optics (13 atoms, 120 k-points, 1 k-point for the optics, 32 empty bands): 20 s on 16 vCPUs (Intel Xeon).", "Together these used 11 vCPU-minutes."]}}